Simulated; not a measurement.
{"formula": "Ba2AuGa3Sn4", "space_group": "P-4m2", "property": "electric field gradients and quadrupole couplings", "method": {"name": "r²SCAN", "program": "dft", "known_error": "These runs use's own PAW data, which differ from the ground state's."}, "notes": ["The gradients are for atoms at rest. Vzz is the tensor's principal value of largest size. A coupling is the size of eQVzz/h, for the isotope's tabulated quadrupole moment Q (Stone, IAEA, INDC(NDS)-0833, 2021). A site's number counts its element's sites in the structure's order.", "Spin–orbit coupling is left out, which can move the gradients at and beside Au and Sn. In our tests it moved some heavy elements' by next to nothing, and Bi's in Bi₂Se₃ by over half.", "The remaining notes are on the crystal's structure and ground state.", "r²SCAN puts grey tin, the reference for Sn, about 0.1 eV per atom too far below white tin, the metal (against the real difference in Mehl et al., arXiv:2010.07168). So a metal's formation energy can be about 0.1 eV too high for each Sn atom, as our fit to measured intermetallics also finds, with a wide scatter. That changes its energy above the hull only where elemental Sn is a competing phase."], "caution": "Some of these results are doubtful; see the notes after them.", "values": {"sites": {"Ba": {"Vzz_1e21_V_per_m2": -2.17, "asymmetry": 0.82, "isotope": "137Ba", "quadrupole_coupling_size_MHz": 12.4, "highest_NQR_line_MHz": 6.84}, "Au": {"Vzz_1e21_V_per_m2": -6.62, "asymmetry": 0.0, "Vzz_axis": "along c", "isotope": "197Au", "quadrupole_coupling_size_MHz": 87.5, "highest_NQR_line_MHz": 43.8}, "Ga1": {"Vzz_1e21_V_per_m2": -6.37, "asymmetry": 0.0, "isotope": "69Ga", "quadrupole_coupling_size_MHz": 26.3, "highest_NQR_line_MHz": 13.2}, "Ga2": {"Vzz_1e21_V_per_m2": -2.72, "asymmetry": 0.2, "isotope": "69Ga", "quadrupole_coupling_size_MHz": 11.3, "highest_NQR_line_MHz": 5.66}, "Sn1": {"Vzz_1e21_V_per_m2": -16.3, "asymmetry": 0.0}, "Sn2": {"Vzz_1e21_V_per_m2": -17.2, "asymmetry": 0.0}, "Sn3": {"Vzz_1e21_V_per_m2": -6.51, "asymmetry": 0.37}}}, "structure": {"cell": {"a": 5.002, "c": 10.79}, "sites": [["Ba", "2g", 0, 0.5, 0.2374], ["Au", "1a", 0, 0, 0], ["Ga", "1b", 0.5, 0.5, 0], ["Ga", "2g", 0, 0.5, 0.6258], ["Sn", "1c", 0.5, 0.5, 0.5], ["Sn", "1d", 0, 0, 0.5], ["Sn", "2g", 0, 0.5, 0.8776]], "relaxed_in": "r²SCAN", "starting_structure": "a calculated one from the Alexandria database"}, "ground_state": {"method": "r²SCAN", "program": "dft", "energy_above_hull_meV_per_atom": 39, "magnetic_order": "none"}, "notes_on_the_results": {"notes": ["By Löwdin's projections in the DFT code, Au's d orbitals hold 9.66 electrons, and dxy + dx²−y² − (dxz + dyz)/2 − dz² is −0.01, with z along the axis of Vzz. These counts move charge from anions to cations, so they compare only between sites with like neighbours, and to about 0.03 electron. A positive imbalance makes Vzz more positive, but uneven p orbitals, which aren't counted, often outweigh it.", "The gradient at Au is less sure than the known error says. Those of linear gold(I) were 11 to 38% too small, and those of square-planar gold(III) up to 1.9 mm/s off, most of all where the measured one is near zero.", "At Ba, Ga1, Ga2, Sn1, Sn2 and Sn3, a coarser mesh of k-points may change the gradient by up to a quarter, or by 0.04 × 10²¹ V/m² where it is small.", "Where the asymmetry is near 1, Vzz's sign and axis say little."]}, "run_times": {"this_property": ["r²SCAN single point with electric field gradients (10 atoms, 1,440 k-points): 1.8 min on 4 vCPUs (Intel Xeon).", "r²SCAN single point with electric field gradients on a coarser k-mesh as a check (10 atoms, 648 k-points): 77 s on 4 vCPUs (Intel Xeon).", "r²SCAN single point (10 atoms, 384 k-points): 54 s on 4 vCPUs (AMD EPYC).", "Together these used 16 vCPU-minutes."]}}